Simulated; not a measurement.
{"material": "TiB₂ on InAlAs₂(001)", "family": "semiconductors under one contact", "design": {"semiconductor": "InAlAs2", "face": "(001)", "contact": "TiB2"}, "name": "TiB₂ on InAlAs₂(001)", "semiconductor": "InAlAs2", "semiconductor_face": "(001)", "contact": "TiB2", "contact_structure": "AlB₂ type", "contact_space_group": "P6/mmm", "spin": "none, so any magnetic order is left out", "terminating_element": null, "segregated_element": null, "method": "Periodic cells of alternating semiconductor and contact, each with two interfaces and its own orientation of the contact, which takes the strain. The learned potential PET-MAD chose each cell's endings and arrangement. Our DFT code then relaxed all but the semiconductor's middle in r²SCAN (PAW, 480 eV). A barrier joins r²SCAN's Fermi level to the bulk's HSE06 band edges through the electrostatic potential in that middle, with spin–orbit coupling in the valence edge. It and the interface energy are means of the cell's two interfaces. The interface energy is against the bulk semiconductor and the strained contact, whose strain energy is the learned potential's, at the chemical potentials given, which are in the middle of any range that is left free, and against the pure element for any added atoms. That with no reservoir has each cell at the potentials that favour it least, of those that the two crystals allow with the difference between the two mixed elements held as given. A relaxation has settled once its forces are under 0.12 eV/Å and the next step promises under 0.03 eV, or once they are under 0.35 eV/Å and two steps have gained under 0.03 eV.", "check_against_measurements": {"summary": "The calculated electron barriers were compared with 84 published values, for cleanly laid metals and a few silicides on 16 semiconductors, and their difference between two semiconductors under one contact was 0.42 eV off (root mean square), or 0.38 eV without two partly finished cases. Diamond, SiC, GaN and ZnO were then set aside, as their barriers had been 0.6 to 1.2 eV off in separate checks of changing the contact, and on the other eleven it was 0.30 eV off, against 0.58 eV for predicting none, with barriers that were 0.16 eV too low on average, and nearly 0.4 eV on ZnS, ZnTe and CdTe. The difference between two contacts on one III–V crystal was worse than predicting none, and so was that between two nitrides or other such compounds on Si or Ge. On Ge, counting a later comparison, six of the seven contacts that were calculated under 0.35 eV measure 0.49 to 0.60. The ordered alloys, InAs, GaSb, AlSb, AlP, BP, BAs, BeTe, CdSe, the polar faces of CdS, compound contacts on any of these but Si and Ge, hole barriers, interface energies and the effect of changing the face are unchecked.", "properties": {"electron barrier": {"bar": "missed, with an error in a change of 0.42 eV, against a bar of 0.40 and 1.50 for predicting no change, once two partly finished cases are counted", "least_change_taken_as_resolved": "0.45 eV"}}, "failed": {"a barrier's change between two contacts on one III–V crystal": "an error in a change of 0.22 eV, against a bar of 0.40 and 0.17 for predicting no change", "a barrier's change between two nitrides or other such compounds on Si or Ge": "an error in a change of 0.36 eV, against a bar of 0.40 and 0.26 for predicting no change"}}, "notes": ["arsenic's chemical potential is against its layers as r²SCAN relaxed them, which lie much further apart than in grey arsenic", "every interface is clean and at 0 K; the search lets the outer 3 to 4 Å of each crystal mix, which for a reactive metal can take up most or all of the contact, as that may be only 11 Å thick", "the search is short and can miss the lowest arrangement, and the barriers have no image lowering or band bending", "the k-mesh is shifted to leave out the zone's centre, so states at a band's very edge aren't sampled; a negative barrier means that the Fermi level lies in the band, and its size is rough", "VASP supplied the band edges' small steps from the k-mesh to the true extrema, and the spin–orbit shift", "the two mixed elements' chemical potentials differ as the energies of formation of InAs and AlAs do, or as nearly as the contact allows", "InAlAs₂ is an ordered crystal, which stands for the alloy with equal parts"], "caution": "Some of these results are doubtful; see the notes after them.", "electron_barrier_eV": 0.5, "hole_barrier_eV": 0.86, "hse06_band_gap_eV": 1.36, "interface_energy_J_per_m2": 2.28, "interface_energy_with_no_reservoir_J_per_m2": 3.46, "values_are": "means over the cells", "cells_without_a_result": 0, "barrier_standard_error_eV": 0.08, "barrier_standard_error_is": "from the 0.14 eV by which such a contact's cells usually scatter", "chemical_potentials_against_the_elements_eV": {"In": -0.37, "Al": -0.85, "As": -0.37, "Ti": -1.68, "B": -0.84}, "cells": [{"contact_face": "(10-10)", "contact_strains_percent": [2.4, -3.9], "area_angstrom2": 86.3, "formula": "Al20As48B90In20Ti54", "electron_barrier_eV": 0.54, "hole_barrier_eV": 0.82, "interface_energy_J_per_m2": 2.21, "rough_electron_barriers_at_the_semiconductors_upper_and_lower_faces_from_the_field_in_its_middle_eV": [0.59, 0.49], "k_mesh": [4, 4, 1], "largest_force_eV_per_angstrom": 0.135, "relaxation_settled": true, "thickest_mixed_layer_angstrom": 0.0, "contact_atoms": 144, "contact_atoms_over_3.6_angstrom_from_the_semiconductors": 96, "structure_from_the_learned_potential": {"lattice_angstrom": [[4.156, 8.311, 0.0], [-8.311, 4.156, 0.0], [-4.046, 1.509, 40.265]], "species": ["Ti", "Ti", "Ti", "Ti", "Ti", "Ti", "Ti", "Ti", "Ti", "B", "B", "B", "B", "B", "B", "B", "B", "B", "B", "B", "B", "B", "B", "B", "B", "B", "B", "Ti", "Ti", "Ti", "Ti", "Ti", "Ti", "Ti", "Ti", "Ti", "As", "As", "As", "As", "As", "As", "In", "In", "In", "In", "In", "As", "As", "As", "As", "As", "Al", "Al", "Al", "Al", "Al", "As", "As", "As", "As", "As", "In", "In", "In", "In", "In", "As", "As", "As", "As", "As", "Al", "Al", "Al", "Al", "Al", "As", "As", "As", "As", "As", "In", "In", "In", "In", "In", "As", "As", "As", "As", "As", "Al", "Al", "Al", "Al", "Al", "As", "As", "As", "As", "As", "In", "In", "In", "In", "In", "As", "As", "As", "As", "As", "Al", "Al", "Al", "Al", "As", "As", "As", "Al", "As", "As", "As", "As", "Ti", "Ti", "Ti", "Ti", "Ti", "Ti", "Ti", "Ti", "Ti", "B", "B", "B", "B", "B", "B", "B", "B", "B", "B", "B", "B", "B", "B", "B", "B", "B", "B", "Ti", "Ti", "Ti", "Ti", "Ti", "Ti", "Ti", "Ti", "Ti", "B", "B", "B", "B", "B", "B", "B", "B", "B", "B", "B", "B", "B", "B", "B", "B", "B", "B", "Ti", "Ti", "Ti", "Ti", "Ti", "Ti", "Ti", "Ti", "Ti", "B", "B", "B", "B", "B", "B", "B", "B", "B", "B", "B", "B", "B", "B", "B", "B", "B", "B", "Ti", "Ti", "Ti", "Ti", "Ti", "Ti", "Ti", "Ti", "Ti", "B", "B", "B", "B", "B", "B", "B", "B", "B", "B", "B", "B", "B", "B", "B", "B", "B", "B"], "cartesian_positions_angstrom": [[-1.278, 1.157, -15.964], [1.49, 6.695, -15.956], [0.106, 3.929, -15.947], [-6.819, 3.925, -15.956], [-4.052, 2.543, -15.952], [-4.052, 9.465, -15.96], [-5.436, 6.698, -15.943], [-1.284, 8.078, -15.939], [-2.663, 5.315, -15.927], [3.568, 7.38, -15.088], [2.181, 4.621, -15.079], [0.803, 8.779, -15.083], [0.801, 1.855, -15.075], [-1.968, 3.228, -15.07], [-1.978, 10.156, -15.069], [-4.745, 4.617, -15.053], [-0.577, 5.999, -15.034], [-3.367, 7.394, -15.039], [0.108, 0.455, -14.233], [-2.659, 1.842, -14.225], [-1.266, 4.618, -14.195], [-5.444, 3.233, -14.221], [2.877, 6.014, -14.218], [0.12, 7.386, -14.202], [-4.06, 6.007, -14.194], [1.481, 3.232, -14.194], [-2.681, 8.776, -14.238], [-0.61, 2.512, -13.393], [2.195, 8.103, -13.401], [-0.589, 9.468, -13.389], [-3.373, 10.836, -13.388], [-3.342, 3.893, -13.358], [-6.159, 5.318, -13.351], [0.852, 5.303, -13.35], [-4.807, 8.123, -13.322], [-1.952, 6.71, -13.279], [-4.116, 5.988, -12.051], [0.055, 0.435, -12.0], [-5.361, 3.206, -11.976], [0.245, 7.468, -11.977], [-2.745, 8.779, -11.903], [-1.163, 4.501, -11.932], [2.126, 5.567, -10.572], [-2.154, 1.975, -10.647], [-6.34, 6.661, -10.307], [-1.98, 6.526, -9.962], [-2.064, 10.247, -9.687], [-0.154, 2.125, -8.719], [-4.393, 10.428, -8.642], [-3.916, 2.044, -8.569], [-4.239, 6.263, -8.601], [0.237, 6.195, -8.612], [-4.147, 4.171, -7.247], [-4.195, 8.339, -7.228], [-0.038, 0.08, -7.318], [-0.034, 4.136, -7.265], [0.096, 8.262, -7.228], [-6.261, 4.147, -5.956], [-6.268, 8.3, -5.899], [2.125, 8.317, -5.872], [-2.087, 4.167, -5.9], [-2.052, 8.314, -5.949], [-2.078, 10.389, -4.298], [-6.233, 6.233, -4.298], [2.078, 6.233, -4.298], [-2.078, 2.078, -4.298], [-2.078, 6.233, -4.298], [-4.156, 2.078, -2.695], [-4.156, 6.233, -2.695], [-4.156, 10.389, -2.695], [0.0, 2.078, -2.695], [0.0, 6.233, -2.695], [-4.156, 4.156, -1.348], [-4.156, 8.311, -1.348], [0.0, 0.0, -1.348], [0.0, 4.156, -1.348], [0.0, 8.311, -1.348], [-6.233, 4.156, 0.0], [-6.233, 8.311, 0.0], [2.078, 8.311, 0.0], [-2.078, 4.156, 0.0], [-2.078, 8.311, 0.0], [-2.078, 10.389, 1.603], [-6.233, 6.233, 1.603], [2.078, 6.233, 1.603], [-2.078, 2.078, 1.603], [-2.078, 6.233, 1.603], [-4.156, 2.078, 3.206], [-4.156, 6.233, 3.206], [-4.156, 10.389, 3.206], [0.0, 2.078, 3.206], [0.0, 6.233, 3.206], [-4.156, 4.156, 4.554], [-4.156, 8.311, 4.554], [0.0, 0.0, 4.554], [0.0, 4.156, 4.554], [0.0, 8.311, 4.554], [-6.243, 4.233, 5.948], [-6.27, 8.257, 5.927], [2.085, 8.31, 5.896], [-2.046, 4.196, 5.898], [-2.076, 8.262, 5.879], [-2.074, 10.374, 7.397], [1.787, 6.216, 7.449], [-1.933, 2.109, 7.46], [-1.948, 6.238, 7.558], [-6.265, 6.267, 7.69], [-4.3, 10.143, 8.813], [-4.07, 2.156, 8.908], [-4.057, 6.222, 9.188], [-0.025, 6.155, 9.321], [-0.076, 1.97, 9.385], [-4.306, 12.109, 10.161], [0.158, 8.419, 10.236], [-3.77, 8.379, 10.374], [-4.367, 4.092, 10.37], [-6.46, 3.482, 11.56], [-1.783, 9.268, 11.57], [2.176, 7.935, 11.886], [-0.365, 1.998, 11.988], [-3.128, 3.209, 12.391], [0.864, 4.686, 12.419], [-4.76, 7.434, 12.475], [-1.799, 6.211, 12.476], [-8.076, 4.069, 13.733], [-1.208, 10.929, 13.774], [-5.341, 9.669, 13.789], [-3.932, 5.41, 13.806], [0.299, 6.879, 13.808], [-2.544, 8.26, 13.837], [-1.171, 4.051, 13.846], [-6.746, 6.749, 13.852], [1.608, 9.539, 13.862], [-0.496, 1.962, 14.653], [0.917, 4.738, 14.637], [-1.847, 6.147, 14.64], [-3.256, 10.299, 14.658], [-6.017, 4.732, 14.675], [-4.63, 7.53, 14.673], [-0.458, 8.899, 14.685], [-3.257, 3.346, 14.684], [2.318, 7.515, 14.754], [-2.557, 11.672, 15.512], [-2.554, 4.745, 15.514], [-3.951, 8.921, 15.519], [-5.321, 6.116, 15.523], [0.214, 3.35, 15.528], [-1.154, 7.527, 15.527], [0.208, 10.277, 15.529], [3.007, 8.894, 15.54], [1.61, 6.125, 15.537], [-0.47, 5.438, 16.397], [-3.243, 6.829, 16.394], [-6.018, 8.204, 16.4], [-1.862, 2.66, 16.412], [-4.635, 4.046, 16.409], [-7.402, 5.433, 16.419], [-1.864, 9.598, 16.419], [-4.627, 10.98, 16.43], [0.92, 8.207, 16.436], [2.996, 8.901, 17.32], [-2.554, 11.671, 17.306], [0.216, 10.288, 17.308], [1.603, 6.12, 17.312], [-3.943, 8.9, 17.301], [-1.166, 7.513, 17.302], [0.219, 3.36, 17.302], [-5.32, 6.13, 17.301], [-2.553, 4.747, 17.294], [2.298, 7.511, 18.182], [-3.246, 10.285, 18.177], [-0.476, 8.899, 18.176], [0.91, 4.741, 18.178], [-4.631, 7.514, 18.172], [-1.86, 6.129, 18.169], [-0.473, 1.975, 18.178], [-6.015, 4.743, 18.174], [-3.246, 3.361, 18.171], [-5.324, 9.589, 19.051], [-2.555, 8.206, 19.045], [0.218, 6.82, 19.048], [-6.707, 6.823, 19.048], [-3.937, 5.439, 19.044], [-1.168, 4.053, 19.043], [-3.936, 12.364, 19.053], [-1.168, 10.979, 19.049], [1.604, 9.594, 19.05], [2.296, 7.513, 19.932], [-3.246, 10.284, 19.929], [-0.476, 8.899, 19.927], [0.91, 4.741, 19.931], [-4.632, 7.514, 19.928], [-1.861, 6.129, 19.924], [-0.474, 1.976, 19.931], [-6.015, 4.746, 19.928], [-3.245, 3.36, 19.925], [1.602, 6.125, 20.804], [-3.94, 8.897, 20.801], [-1.169, 7.513, 20.797], [0.218, 3.358, 20.804], [-5.324, 6.131, 20.802], [-2.553, 4.743, 20.798], [2.989, 8.9, 20.802], [-2.554, 11.67, 20.8], [0.218, 10.285, 20.797], [-6.017, 8.206, 21.686], [-3.248, 6.822, 21.677], [-0.475, 5.435, 21.676], [-7.4, 5.439, 21.68], [-4.631, 4.053, 21.676], [-1.86, 2.666, 21.679], [-4.632, 10.976, 21.678], [-1.862, 9.592, 21.674], [0.911, 8.207, 21.676], [1.6, 6.125, 22.558], [-3.941, 8.896, 22.555], [-1.17, 7.512, 22.546], [0.216, 3.359, 22.56], [-5.323, 6.131, 22.559], [-2.554, 4.743, 22.55], [2.989, 8.899, 22.554], [-2.555, 11.671, 22.551], [0.217, 10.285, 22.547], [0.905, 4.74, 23.436], [-4.631, 7.513, 23.438], [-1.863, 6.127, 23.416], [-0.475, 1.974, 23.431], [-6.016, 4.748, 23.422], [-3.246, 3.358, 23.42], [2.294, 7.512, 23.419], [-3.248, 10.281, 23.417], [-0.476, 8.899, 23.412]]}, "structure_relaxed_in_r2scan": {"lattice_angstrom": [[4.156, 8.311, 0.0], [-8.311, 4.156, 0.0], [-4.015, 1.491, 40.288]], "species": ["Ti", "Ti", "Ti", "Ti", "Ti", "Ti", "Ti", "Ti", "Ti", "B", "B", "B", "B", "B", "B", "B", "B", "B", "B", "B", "B", "B", "B", "B", "B", "B", "B", "Ti", "Ti", "Ti", "Ti", "Ti", "Ti", "Ti", "Ti", "Ti", "As", "As", "As", "As", "As", "As", "In", "In", "In", "In", "In", "As", "As", "As", "As", "As", "Al", "Al", "Al", "Al", "Al", "As", "As", "As", "As", "As", "In", "In", "In", "In", "In", "As", "As", "As", "As", "As", "Al", "Al", "Al", "Al", "Al", "As", "As", "As", "As", "As", "In", "In", "In", "In", "In", "As", "As", "As", "As", "As", "Al", "Al", "Al", "Al", "Al", "As", "As", "As", "As", "As", "In", "In", "In", "In", "In", "As", "As", "As", "As", "As", "Al", "Al", "Al", "Al", "As", "As", "As", "Al", "As", "As", "As", "As", "Ti", "Ti", "Ti", "Ti", "Ti", "Ti", "Ti", "Ti", "Ti", "B", "B", "B", "B", "B", "B", "B", "B", "B", "B", "B", "B", "B", "B", "B", "B", "B", "B", "Ti", "Ti", "Ti", "Ti", "Ti", "Ti", "Ti", "Ti", "Ti", "B", "B", "B", "B", "B", "B", "B", "B", "B", "B", "B", "B", "B", "B", "B", "B", "B", "B", "Ti", "Ti", "Ti", "Ti", "Ti", "Ti", "Ti", "Ti", "Ti", "B", "B", "B", "B", "B", "B", "B", "B", "B", "B", "B", "B", "B", "B", "B", "B", "B", "B", "Ti", "Ti", "Ti", "Ti", "Ti", "Ti", "Ti", "Ti", "Ti", "B", "B", "B", "B", "B", "B", "B", "B", "B", "B", "B", "B", "B", "B", "B", "B", "B", "B"], "cartesian_positions_angstrom": [[-1.296, 1.174, -15.974], [1.474, 6.709, -15.968], [0.091, 3.943, -15.951], [-6.839, 3.942, -15.969], [-4.069, 2.557, -15.958], [-4.075, 9.481, -15.972], [-5.455, 6.72, -15.948], [-1.299, 8.098, -15.938], [-2.677, 5.326, -15.92], [3.549, 7.404, -15.102], [2.164, 4.637, -15.092], [0.786, 8.789, -15.087], [0.781, 1.869, -15.091], [-1.984, 3.242, -15.081], [-1.998, 10.178, -15.091], [-4.764, 4.632, -15.068], [-0.594, 6.018, -15.036], [-3.381, 7.408, -15.054], [0.091, 0.477, -14.247], [-2.677, 1.86, -14.221], [-1.285, 4.625, -14.197], [-5.466, 3.251, -14.236], [2.856, 6.034, -14.237], [0.1, 7.405, -14.212], [-4.081, 6.023, -14.197], [1.468, 3.25, -14.207], [-2.702, 8.798, -14.252], [-0.608, 2.532, -13.403], [2.183, 8.112, -13.415], [-0.62, 9.48, -13.398], [-3.392, 10.864, -13.411], [-3.358, 3.91, -13.358], [-6.18, 5.329, -13.374], [0.842, 5.321, -13.358], [-4.795, 8.145, -13.364], [-1.981, 6.737, -13.227], [-4.162, 6.01, -12.064], [0.05, 0.457, -12.029], [-5.358, 3.202, -11.982], [0.221, 7.498, -11.998], [-2.768, 8.849, -11.965], [-1.166, 4.533, -11.969], [2.091, 5.58, -10.534], [-2.141, 2.075, -10.622], [-6.278, 6.796, -10.184], [-1.954, 6.628, -10.012], [-2.044, 10.136, -9.664], [-0.127, 2.09, -8.715], [-4.376, 10.403, -8.617], [-3.9, 2.034, -8.54], [-4.174, 6.23, -8.58], [0.215, 6.177, -8.586], [-4.138, 4.161, -7.237], [-4.177, 8.312, -7.225], [-0.019, 0.038, -7.31], [-0.031, 4.12, -7.269], [0.106, 8.235, -7.222], [-6.25, 4.147, -5.937], [-6.262, 8.296, -5.892], [2.136, 8.314, -5.86], [-2.076, 4.159, -5.887], [-2.044, 8.314, -5.933], [-2.078, 10.389, -4.298], [-6.233, 6.233, -4.298], [2.078, 6.233, -4.298], [-2.078, 2.078, -4.298], [-2.078, 6.233, -4.298], [-4.156, 2.078, -2.695], [-4.156, 6.233, -2.695], [-4.156, 10.389, -2.695], [0.0, 2.078, -2.695], [0.0, 6.233, -2.695], [-4.156, 4.156, -1.348], [-4.156, 8.311, -1.348], [0.0, 0.0, -1.348], [0.0, 4.156, -1.348], [0.0, 8.311, -1.348], [-6.233, 4.156, 0.0], [-6.233, 8.311, 0.0], [2.078, 8.311, 0.0], [-2.078, 4.156, 0.0], [-2.078, 8.311, 0.0], [-2.078, 10.389, 1.603], [-6.233, 6.233, 1.603], [2.078, 6.233, 1.603], [-2.078, 2.078, 1.603], [-2.078, 6.233, 1.603], [-4.156, 2.078, 3.206], [-4.156, 6.233, 3.206], [-4.156, 10.389, 3.206], [0.0, 2.078, 3.206], [0.0, 6.233, 3.206], [-4.156, 4.156, 4.554], [-4.156, 8.311, 4.554], [0.0, 0.0, 4.554], [0.0, 4.156, 4.554], [0.0, 8.311, 4.554], [-6.247, 4.239, 5.937], [-6.272, 8.26, 5.914], [2.081, 8.315, 5.886], [-2.046, 4.194, 5.888], [-2.077, 8.261, 5.875], [-2.094, 10.381, 7.385], [1.777, 6.219, 7.442], [-1.92, 2.108, 7.454], [-1.946, 6.23, 7.556], [-6.269, 6.275, 7.68], [-4.317, 10.114, 8.794], [-4.077, 2.194, 8.866], [-4.066, 6.195, 9.166], [-0.035, 6.188, 9.318], [-0.063, 1.936, 9.351], [-4.32, 12.083, 10.138], [0.142, 8.473, 10.203], [-3.763, 8.34, 10.345], [-4.39, 4.082, 10.376], [-6.495, 3.475, 11.54], [-1.81, 9.275, 11.527], [2.131, 8.052, 11.772], [-0.408, 1.989, 11.941], [-3.187, 3.242, 12.44], [0.898, 4.701, 12.442], [-4.738, 7.467, 12.49], [-1.765, 6.21, 12.494], [-8.064, 4.053, 13.753], [-1.214, 10.913, 13.784], [-5.315, 9.645, 13.85], [-3.921, 5.431, 13.816], [0.327, 6.895, 13.826], [-2.517, 8.256, 13.84], [-1.171, 4.05, 13.859], [-6.739, 6.727, 13.84], [1.608, 9.545, 13.882], [-0.488, 1.958, 14.662], [0.928, 4.732, 14.646], [-1.835, 6.143, 14.652], [-3.264, 10.295, 14.678], [-5.995, 4.729, 14.677], [-4.623, 7.526, 14.689], [-0.441, 8.897, 14.687], [-3.251, 3.348, 14.696], [2.337, 7.506, 14.756], [-2.546, 11.666, 15.524], [-2.552, 4.739, 15.527], [-3.933, 8.911, 15.54], [-5.312, 6.118, 15.536], [0.222, 3.345, 15.533], [-1.142, 7.517, 15.534], [0.216, 10.281, 15.542], [3.014, 8.89, 15.548], [1.63, 6.125, 15.554], [-0.461, 5.433, 16.41], [-3.232, 6.819, 16.408], [-6.008, 8.198, 16.407], [-1.852, 2.656, 16.426], [-4.626, 4.047, 16.417], [-7.389, 5.425, 16.42], [-1.853, 9.592, 16.421], [-4.617, 10.974, 16.44], [0.934, 8.203, 16.443], [3.007, 8.896, 17.323], [-2.542, 11.666, 17.309], [0.226, 10.287, 17.315], [1.614, 6.114, 17.316], [-3.93, 8.892, 17.31], [-1.157, 7.505, 17.305], [0.23, 3.356, 17.303], [-5.31, 6.126, 17.307], [-2.542, 4.745, 17.3], [2.31, 7.509, 18.189], [-3.235, 10.281, 18.185], [-0.467, 8.896, 18.181], [0.921, 4.737, 18.182], [-4.62, 7.51, 18.179], [-1.851, 6.125, 18.175], [-0.462, 1.97, 18.184], [-6.007, 4.739, 18.18], [-3.237, 3.357, 18.179], [-5.314, 9.584, 19.064], [-2.542, 8.2, 19.058], [0.227, 6.815, 19.057], [-6.698, 6.817, 19.056], [-3.926, 5.437, 19.056], [-1.157, 4.049, 19.054], [-3.924, 12.362, 19.063], [-1.16, 10.972, 19.062], [1.614, 9.589, 19.06], [2.307, 7.509, 19.943], [-3.238, 10.279, 19.94], [-0.464, 8.894, 19.936], [0.922, 4.737, 19.939], [-4.622, 7.509, 19.938], [-1.849, 6.125, 19.935], [-0.463, 1.972, 19.941], [-6.004, 4.742, 19.939], [-3.235, 3.358, 19.936], [1.614, 6.122, 20.813], [-3.93, 8.893, 20.814], [-1.158, 7.509, 20.81], [0.23, 3.354, 20.816], [-5.314, 6.128, 20.816], [-2.543, 4.739, 20.809], [2.999, 8.897, 20.814], [-2.543, 11.667, 20.813], [0.229, 10.283, 20.808], [-6.006, 8.201, 21.699], [-3.236, 6.818, 21.692], [-0.466, 5.429, 21.691], [-7.39, 5.434, 21.694], [-4.62, 4.049, 21.693], [-1.848, 2.664, 21.691], [-4.62, 10.973, 21.692], [-1.854, 9.588, 21.691], [0.92, 8.202, 21.689], [1.614, 6.12, 22.573], [-3.933, 8.892, 22.572], [-1.157, 7.509, 22.56], [0.232, 3.354, 22.576], [-5.312, 6.13, 22.578], [-2.544, 4.741, 22.565], [3.001, 8.896, 22.57], [-2.544, 11.667, 22.568], [0.229, 10.283, 22.556], [0.921, 4.733, 23.453], [-4.623, 7.511, 23.458], [-1.854, 6.124, 23.434], [-0.461, 1.973, 23.448], [-6.004, 4.745, 23.444], [-3.234, 3.354, 23.433], [2.306, 7.51, 23.433], [-3.238, 10.28, 23.438], [-0.464, 8.899, 23.427]]}}, {"contact_face": "(10-11)", "contact_strains_percent": [3.0, 0.1], "area_angstrom2": 103.6, "formula": "Al24As56B112In24Ti57", "electron_barrier_eV": 0.54, "hole_barrier_eV": 0.82, "interface_energy_J_per_m2": 2.53, "k_mesh": [4, 2, 1], "largest_force_eV_per_angstrom": 0.083, "relaxation_settled": true, "thickest_mixed_layer_angstrom": 0.0, "contact_atoms": 169, "contact_atoms_over_3.6_angstrom_from_the_semiconductors": 120, "structure_from_the_learned_potential": {"lattice_angstrom": [[8.311, 0.0, 0.0], [0.0, 12.467, 0.0], [0.22, -1.183, 39.711]], "species": ["B", "B", "B", "B", "B", "B", "B", "B", "Ti", "Ti", "Ti", "Ti", "Ti", "Ti", "Ti", "Ti", "B", "B", "B", "B", "B", "B", "B", "B", "B", "B", "B", "B", "B", "B", "B", "B", "Ti", "Ti", "Ti", "Ti", "Ti", "Ti", "Ti", "Ti", "B", "B", "B", "B", "B", "B", "B", "B", "As", "As", "As", "As", "As", "As", "Ti", "In", "In", "In", "In", "In", "As", "As", "As", "As", "As", "As", "In", "Al", "Al", "Al", "Al", "Al", "Al", "As", "As", "As", "As", "As", "As", "In", "In", "In", "In", "In", "In", "As", "As", "As", "As", "As", "As", "Al", "Al", "Al", "Al", "Al", "Al", "As", "As", "As", "As", "As", "As", "In", "In", "In", "In", "In", "In", "As", "As", "As", "As", "As", "As", "Al", "Al", "Al", "Al", "Al", "Al", "As", "As", "As", "As", "As", "As", "In", "In", "In", "In", "In", "In", "As", "As", "As", "As", "As", "As", "Al", "Al", "Al", "Al", "Al", "Al", "As", "As", "As", "As", "As", "As", "As", "As", "B", "B", "B", "B", "B", "B", "B", "B", "Ti", "Ti", "Ti", "Ti", "Ti", "Ti", "Ti", "Ti", "B", "B", "B", "B", "B", "B", "B", "B", "B", "B", "B", "B", "B", "B", "B", "B", "Ti", "Ti", "Ti", "Ti", "Ti", "Ti", "Ti", "Ti", "B", "B", "B", "B", "B", "B", "B", "B", "B", "B", "B", "B", "B", "B", "B", "B", "Ti", "Ti", "Ti", "Ti", "Ti", "Ti", "Ti", "Ti", "B", "B", "B", "B", "B", "B", "B", "B", "B", "B", "B", "B", "B", "B", "B", "B", "Ti", "Ti", "Ti", "Ti", "Ti", "Ti", "Ti", "Ti", "B", "B", "B", "B", "B", "B", "B", "B", "B", "B", "B", "B", "B", "B", "B", "B", "Ti", "Ti", "Ti", "Ti", "Ti", "Ti", "Ti", "Ti", "B", "B", "B", "B", "B", "B", "B", "B"], "cartesian_positions_angstrom": [[0.913, 3.484, -15.99], [5.07, 5.047, -15.985], [0.906, 0.368, -15.98], [5.069, 8.155, -15.98], [5.065, 11.278, -15.986], [5.08, 1.931, -15.97], [0.931, 6.602, -15.961], [0.919, 9.718, -15.957], [2.718, 1.93, -15.673], [6.881, 6.6, -15.667], [6.873, 9.706, -15.648], [6.87, 3.49, -15.648], [2.716, 5.045, -15.642], [6.863, 0.362, -15.643], [2.712, 11.285, -15.638], [2.719, 8.165, -15.616], [0.341, 1.926, -15.318], [4.502, 6.602, -15.306], [0.37, 5.043, -15.308], [4.524, 3.488, -15.31], [0.353, 11.271, -15.288], [4.515, 0.378, -15.311], [0.381, 8.154, -15.289], [4.512, 9.72, -15.304], [7.589, 5.041, -13.936], [3.424, 0.401, -13.945], [3.43, 3.487, -13.94], [7.604, 8.136, -13.918], [7.568, 11.272, -13.895], [3.429, 9.732, -13.89], [7.592, 1.928, -13.857], [3.449, 6.598, -13.845], [1.071, 0.408, -13.689], [1.088, 3.462, -13.684], [5.243, 8.143, -13.684], [5.252, 5.059, -13.669], [5.22, 11.269, -13.689], [1.073, 9.74, -13.596], [1.059, 6.586, -13.591], [5.211, 1.944, -13.607], [7.048, 6.586, -13.333], [2.881, 1.939, -13.336], [7.045, 9.664, -13.296], [2.899, 11.32, -13.284], [7.022, 0.367, -13.286], [7.079, 3.495, -13.283], [2.927, 5.031, -13.275], [2.95, 8.175, -13.186], [1.725, 4.76, -11.641], [5.905, 3.73, -11.63], [5.71, 0.206, -11.593], [1.713, 8.276, -11.495], [6.04, 9.091, -11.483], [1.95, 11.837, -11.478], [3.692, 9.925, -11.56], [6.542, 6.369, -10.917], [2.418, 2.142, -10.931], [7.726, 11.064, -10.997], [6.268, 2.038, -9.686], [2.148, 6.337, -9.648], [4.527, 10.363, -8.725], [0.338, 2.037, -8.756], [8.102, 6.223, -8.633], [4.529, 6.271, -8.745], [3.933, 2.106, -8.625], [7.941, 10.406, -8.375], [2.037, 10.214, -9.078], [0.015, 0.104, -7.196], [8.338, 4.094, -7.318], [8.225, 8.22, -7.17], [4.136, -0.011, -7.303], [4.188, 4.22, -7.3], [4.255, 8.285, -7.304], [6.207, 0.035, -5.919], [6.262, 4.125, -5.939], [6.201, 8.303, -5.829], [2.097, -0.012, -5.894], [2.096, 4.188, -5.943], [2.104, 8.301, -5.973], [6.233, 10.389, -4.298], [6.233, 2.078, -4.298], [6.233, 6.233, -4.298], [2.078, 10.389, -4.298], [2.078, 2.078, -4.298], [2.078, 6.233, -4.298], [0.0, 10.389, -2.695], [0.0, 2.078, -2.695], [0.0, 6.233, -2.695], [4.156, 10.389, -2.695], [4.156, 2.078, -2.695], [4.156, 6.233, -2.695], [0.0, 0.0, -1.348], [8.311, 4.156, -1.348], [8.311, 8.311, -1.348], [4.156, 0.0, -1.348], [4.156, 4.156, -1.348], [4.156, 8.311, -1.348], [6.233, 0.0, 0.0], [6.233, 4.156, 0.0], [6.233, 8.311, 0.0], [2.078, 0.0, 0.0], [2.078, 4.156, 0.0], [2.078, 8.311, 0.0], [6.233, 10.389, 1.603], [6.233, 2.078, 1.603], [6.233, 6.233, 1.603], [2.078, 10.389, 1.603], [2.078, 2.078, 1.603], [2.078, 6.233, 1.603], [0.0, 10.389, 3.206], [0.0, 2.078, 3.206], [0.0, 6.233, 3.206], [4.156, 10.389, 3.206], [4.156, 2.078, 3.206], [4.156, 6.233, 3.206], [0.0, 0.0, 4.554], [8.311, 4.156, 4.554], [8.311, 8.311, 4.554], [4.156, 0.0, 4.554], [4.156, 4.156, 4.554], [4.156, 8.311, 4.554], [6.234, -0.027, 5.92], [6.232, 4.165, 5.899], [6.233, 8.285, 5.916], [2.078, 0.014, 5.921], [2.078, 4.168, 5.914], [2.077, 8.288, 5.897], [2.099, 10.37, 7.467], [6.258, 2.082, 7.47], [2.082, 2.104, 7.525], [6.241, 10.35, 7.524], [6.204, 6.217, 7.541], [2.053, 6.236, 7.538], [4.197, 2.334, 9.079], [0.041, 10.106, 9.079], [4.136, 10.525, 9.122], [-0.019, 1.913, 9.128], [8.283, 5.941, 9.139], [4.126, 6.502, 9.149], [4.252, 0.23, 10.35], [0.097, 12.207, 10.358], [4.277, 4.468, 10.523], [0.122, 7.969, 10.52], [4.139, 8.561, 10.698], [8.303, 3.886, 10.687], [6.282, 12.079, 11.77], [2.137, 0.326, 11.776], [6.393, 8.747, 11.817], [2.239, 3.678, 11.817], [2.16, 7.129, 11.821], [6.325, 5.282, 11.823], [6.213, 2.207, 11.856], [2.06, 10.181, 11.855], [5.23, 8.526, 13.595], [1.072, 3.874, 13.596], [5.205, 5.381, 13.601], [1.049, 7.017, 13.603], [1.026, 10.1, 13.614], [5.179, 2.297, 13.613], [1.074, 0.722, 13.622], [5.229, 11.677, 13.623], [2.853, 5.43, 13.873], [7.009, 6.972, 13.872], [7.039, 3.829, 13.933], [2.885, 8.568, 13.935], [2.858, 2.277, 13.937], [7.016, 10.123, 13.943], [7.041, 0.767, 14.0], [2.886, 11.63, 14.003], [0.516, 5.432, 14.164], [4.673, 6.967, 14.162], [0.538, 2.296, 14.177], [4.694, 10.103, 14.179], [0.502, 8.55, 14.215], [4.658, 3.848, 14.213], [4.662, 0.74, 14.226], [0.508, 11.656, 14.224], [7.747, 5.422, 15.575], [3.592, 6.977, 15.575], [3.582, 3.86, 15.596], [7.738, 8.539, 15.598], [7.761, 2.305, 15.602], [3.605, 10.093, 15.604], [3.594, 0.741, 15.626], [7.751, 11.658, 15.627], [5.391, 5.414, 15.937], [1.236, 6.985, 15.938], [1.241, 3.865, 15.942], [5.397, 8.534, 15.943], [1.239, 10.095, 15.959], [5.393, 2.304, 15.957], [1.243, 0.74, 15.97], [5.398, 11.658, 15.972], [3.03, 5.422, 16.249], [7.185, 6.976, 16.25], [7.197, 3.864, 16.267], [3.042, 8.533, 16.269], [3.031, 2.304, 16.276], [7.188, 10.094, 16.279], [7.196, 0.749, 16.297], [3.04, 11.648, 16.298], [6.093, 0.749, 17.654], [1.938, 11.649, 17.654], [6.094, 3.863, 17.636], [1.936, 2.306, 17.643], [6.092, 6.975, 17.628], [1.936, 5.424, 17.628], [6.092, 10.092, 17.645], [1.938, 8.535, 17.638], [3.739, 3.865, 17.97], [7.897, 2.307, 17.976], [3.739, 6.978, 17.965], [7.895, 5.422, 17.964], [3.741, 10.091, 17.978], [7.895, 8.534, 17.972], [3.741, 0.746, 17.983], [7.896, 11.652, 17.985], [5.543, 2.306, 18.318], [1.388, 0.745, 18.321], [5.542, 5.42, 18.306], [1.388, 3.865, 18.309], [5.543, 8.532, 18.311], [1.387, 6.978, 18.308], [5.544, 11.651, 18.322], [1.387, 10.09, 18.32], [4.438, 2.306, 19.669], [0.283, 0.745, 19.671], [4.439, 5.421, 19.664], [0.284, 3.864, 19.664], [4.439, 8.533, 19.668], [0.284, 6.977, 19.665], [4.438, 11.651, 19.672], [0.283, 10.091, 19.672], [2.088, 5.423, 20.002], [6.244, 3.864, 20.001], [2.088, 8.534, 20.007], [6.244, 6.978, 20.0], [2.087, 11.651, 20.009], [6.243, 10.092, 20.006], [2.088, 2.306, 20.004], [6.243, 0.746, 20.008], [3.89, 3.864, 20.341], [8.046, 2.304, 20.342], [3.89, 6.978, 20.343], [8.047, 5.421, 20.338], [3.89, 10.091, 20.345], [8.046, 8.534, 20.343], [3.89, 0.744, 20.343], [8.045, 11.651, 20.346], [2.787, 3.864, 21.695], [6.942, 2.304, 21.694], [2.788, 6.978, 21.704], [6.944, 5.42, 21.691], [2.784, 10.091, 21.7], [6.941, 8.533, 21.696], [2.784, 0.744, 21.692], [6.941, 11.652, 21.698], [0.44, 6.978, 22.039], [4.59, 5.422, 22.033], [0.434, 10.09, 22.04], [4.589, 8.535, 22.039], [0.432, 0.744, 22.032], [4.59, 11.653, 22.032], [0.438, 3.864, 22.03], [4.592, 2.304, 22.03], [2.242, 5.421, 22.377], [6.394, 3.862, 22.364], [2.238, 8.534, 22.382], [6.392, 6.977, 22.366], [2.233, 11.65, 22.367], [6.392, 10.092, 22.369], [2.238, 2.305, 22.363], [6.393, 0.745, 22.371]]}, "structure_relaxed_in_r2scan": {"lattice_angstrom": [[8.311, 0.0, 0.0], [0.0, 12.467, 0.0], [0.234, -1.184, 39.688]], "species": ["B", "B", "B", "B", "B", "B", "B", "B", "Ti", "Ti", "Ti", "Ti", "Ti", "Ti", "Ti", "Ti", "B", "B", "B", "B", "B", "B", "B", "B", "B", "B", "B", "B", "B", "B", "B", "B", "Ti", "Ti", "Ti", "Ti", "Ti", "Ti", "Ti", "Ti", "B", "B", "B", "B", "B", "B", "B", "B", "As", "As", "As", "As", "As", "As", "Ti", "In", "In", "In", "In", "In", "As", "As", "As", "As", "As", "As", "In", "Al", "Al", "Al", "Al", "Al", "Al", "As", "As", "As", "As", "As", "As", "In", "In", "In", "In", "In", "In", "As", "As", "As", "As", "As", "As", "Al", "Al", "Al", "Al", "Al", "Al", "As", "As", "As", "As", "As", "As", "In", "In", "In", "In", "In", "In", "As", "As", "As", "As", "As", "As", "Al", "Al", "Al", "Al", "Al", "Al", "As", "As", "As", "As", "As", "As", "In", "In", "In", "In", "In", "In", "As", "As", "As", "As", "As", "As", "Al", "Al", "Al", "Al", "Al", "Al", "As", "As", "As", "As", "As", "As", "As", "As", "B", "B", "B", "B", "B", "B", "B", "B", "Ti", "Ti", "Ti", "Ti", "Ti", "Ti", "Ti", "Ti", "B", "B", "B", "B", "B", "B", "B", "B", "B", "B", "B", "B", "B", "B", "B", "B", "Ti", "Ti", "Ti", "Ti", "Ti", "Ti", "Ti", "Ti", "B", "B", "B", "B", "B", "B", "B", "B", "B", "B", "B", "B", "B", "B", "B", "B", "Ti", "Ti", "Ti", "Ti", "Ti", "Ti", "Ti", "Ti", "B", "B", "B", "B", "B", "B", "B", "B", "B", "B", "B", "B", "B", "B", "B", "B", "Ti", "Ti", "Ti", "Ti", "Ti", "Ti", "Ti", "Ti", "B", "B", "B", "B", "B", "B", "B", "B", "B", "B", "B", "B", "B", "B", "B", "B", "Ti", "Ti", "Ti", "Ti", "Ti", "Ti", "Ti", "Ti", "B", "B", "B", "B", "B", "B", "B", "B"], "cartesian_positions_angstrom": [[0.898, 3.487, -15.986], [5.058, 5.052, -15.98], [0.89, 0.371, -15.978], [5.052, 8.156, -15.977], [5.057, 11.282, -15.978], [5.067, 1.936, -15.96], [0.917, 6.605, -15.952], [0.905, 9.722, -15.949], [2.699, 1.928, -15.669], [6.861, 6.606, -15.662], [6.858, 9.709, -15.631], [6.854, 3.494, -15.639], [2.7, 5.048, -15.632], [6.845, 0.364, -15.632], [2.694, 11.292, -15.623], [2.706, 8.166, -15.603], [0.324, 1.931, -15.316], [4.488, 6.603, -15.304], [0.357, 5.042, -15.3], [4.513, 3.497, -15.297], [0.34, 11.282, -15.282], [4.503, 0.382, -15.306], [0.365, 8.158, -15.28], [4.496, 9.718, -15.301], [7.564, 5.038, -13.952], [3.413, 0.403, -13.945], [3.411, 3.493, -13.947], [7.585, 8.136, -13.926], [7.55, 11.275, -13.896], [3.412, 9.729, -13.901], [7.578, 1.936, -13.858], [3.44, 6.597, -13.846], [1.052, 0.426, -13.701], [1.07, 3.459, -13.705], [5.228, 8.153, -13.685], [5.234, 5.073, -13.688], [5.197, 11.27, -13.692], [1.056, 9.742, -13.607], [1.025, 6.578, -13.6], [5.188, 1.942, -13.614], [7.042, 6.585, -13.356], [2.874, 1.942, -13.36], [7.051, 9.659, -13.28], [2.898, 11.321, -13.272], [7.018, 0.367, -13.285], [7.063, 3.499, -13.279], [2.912, 5.03, -13.274], [2.946, 8.174, -13.184], [1.675, 4.765, -11.633], [5.856, 3.744, -11.625], [5.702, 0.206, -11.585], [1.673, 8.289, -11.507], [6.018, 9.07, -11.44], [1.912, 11.813, -11.484], [3.699, 9.907, -11.606], [6.73, 6.366, -11.008], [2.603, 2.205, -11.033], [7.72, 11.044, -11.054], [6.326, 2.04, -9.71], [2.22, 6.357, -9.678], [4.548, 10.349, -8.691], [0.384, 2.045, -8.737], [8.153, 6.235, -8.626], [4.586, 6.265, -8.723], [3.964, 2.088, -8.63], [7.948, 10.401, -8.397], [2.054, 10.199, -9.149], [0.017, 0.104, -7.211], [8.34, 4.094, -7.318], [8.233, 8.232, -7.171], [4.126, -0.031, -7.302], [4.181, 4.223, -7.308], [4.249, 8.271, -7.295], [6.205, 0.027, -5.91], [6.259, 4.13, -5.924], [6.209, 8.305, -5.818], [2.093, -0.007, -5.876], [2.098, 4.179, -5.922], [2.102, 8.3, -5.944], [6.233, 10.389, -4.298], [6.233, 2.078, -4.298], [6.233, 6.233, -4.298], [2.078, 10.389, -4.298], [2.078, 2.078, -4.298], [2.078, 6.233, -4.298], [0.0, 10.389, -2.695], [0.0, 2.078, -2.695], [0.0, 6.233, -2.695], [4.156, 10.389, -2.695], [4.156, 2.078, -2.695], [4.156, 6.233, -2.695], [0.0, 0.0, -1.348], [8.311, 4.156, -1.348], [8.311, 8.311, -1.348], [4.156, 0.0, -1.348], [4.156, 4.156, -1.348], [4.156, 8.311, -1.348], [6.233, 0.0, 0.0], [6.233, 4.156, 0.0], [6.233, 8.311, 0.0], [2.078, 0.0, 0.0], [2.078, 4.156, 0.0], [2.078, 8.311, 0.0], [6.233, 10.389, 1.603], [6.233, 2.078, 1.603], [6.233, 6.233, 1.603], [2.078, 10.389, 1.603], [2.078, 2.078, 1.603], [2.078, 6.233, 1.603], [0.0, 10.389, 3.206], [0.0, 2.078, 3.206], [0.0, 6.233, 3.206], [4.156, 10.389, 3.206], [4.156, 2.078, 3.206], [4.156, 6.233, 3.206], [0.0, 0.0, 4.554], [8.311, 4.156, 4.554], [8.311, 8.311, 4.554], [4.156, 0.0, 4.554], [4.156, 4.156, 4.554], [4.156, 8.311, 4.554], [6.234, -0.026, 5.913], [6.232, 4.174, 5.897], [6.232, 8.284, 5.913], [2.078, 0.019, 5.914], [2.077, 4.173, 5.914], [2.077, 8.285, 5.896], [2.099, 10.373, 7.469], [6.254, 2.083, 7.471], [2.08, 2.105, 7.534], [6.237, 10.352, 7.529], [6.213, 6.222, 7.561], [2.055, 6.235, 7.558], [4.201, 2.298, 9.09], [0.044, 10.146, 9.085], [4.132, 10.481, 9.137], [-0.027, 1.966, 9.142], [8.289, 5.972, 9.168], [4.13, 6.474, 9.167], [4.236, 0.192, 10.376], [0.075, 12.25, 10.371], [4.272, 4.427, 10.554], [0.127, 8.018, 10.555], [4.111, 8.53, 10.764], [8.268, 3.912, 10.772], [6.271, 12.05, 11.769], [2.115, 0.346, 11.766], [6.383, 8.77, 11.796], [2.229, 3.643, 11.795], [2.145, 7.074, 11.822], [6.296, 5.339, 11.818], [6.24, 2.218, 11.869], [2.081, 10.173, 11.864], [5.215, 8.531, 13.59], [1.056, 3.871, 13.586], [5.195, 5.388, 13.595], [1.039, 7.014, 13.595], [1.025, 10.099, 13.614], [5.181, 2.3, 13.614], [1.055, 0.72, 13.63], [5.207, 11.682, 13.631], [2.86, 5.421, 13.909], [7.014, 6.98, 13.909], [7.046, 3.837, 13.94], [2.889, 8.565, 13.944], [2.861, 2.288, 13.949], [7.016, 10.116, 13.951], [7.039, 0.756, 14.012], [2.885, 11.641, 14.011], [0.524, 5.428, 14.167], [4.68, 6.974, 14.167], [0.542, 2.293, 14.171], [4.696, 10.107, 14.174], [0.509, 8.549, 14.21], [4.665, 3.852, 14.208], [4.665, 0.744, 14.221], [0.511, 11.656, 14.22], [7.754, 5.42, 15.567], [3.599, 6.981, 15.567], [3.59, 3.86, 15.586], [7.745, 8.541, 15.588], [7.762, 2.308, 15.588], [3.606, 10.093, 15.591], [3.6, 0.741, 15.616], [7.757, 11.659, 15.616], [5.399, 5.414, 15.926], [1.242, 6.986, 15.928], [1.247, 3.866, 15.936], [5.404, 8.535, 15.938], [1.242, 10.094, 15.95], [5.399, 2.307, 15.949], [1.249, 0.739, 15.963], [5.405, 11.661, 15.964], [3.037, 5.423, 16.242], [7.191, 6.979, 16.242], [7.199, 3.865, 16.253], [3.045, 8.536, 16.257], [3.037, 2.304, 16.265], [7.193, 10.097, 16.267], [7.201, 0.748, 16.283], [3.045, 11.651, 16.284], [6.1, 0.748, 17.647], [1.943, 11.651, 17.649], [6.099, 3.866, 17.63], [1.943, 2.307, 17.64], [6.099, 6.978, 17.628], [1.944, 5.423, 17.628], [6.098, 10.093, 17.643], [1.945, 8.535, 17.634], [3.743, 3.866, 17.96], [7.903, 2.31, 17.963], [3.745, 6.981, 17.954], [7.902, 5.422, 17.952], [3.748, 10.09, 17.965], [7.9, 8.534, 17.963], [3.745, 0.745, 17.975], [7.9, 11.654, 17.975], [5.547, 2.307, 18.303], [1.392, 0.746, 18.309], [5.545, 5.422, 18.294], [1.39, 3.866, 18.296], [5.546, 8.535, 18.301], [1.39, 6.98, 18.295], [5.549, 11.654, 18.311], [1.391, 10.092, 18.308], [4.445, 2.307, 19.663], [0.286, 0.746, 19.666], [4.444, 5.422, 19.661], [0.288, 3.866, 19.659], [4.442, 8.534, 19.661], [0.29, 6.979, 19.662], [4.443, 11.653, 19.668], [0.288, 10.092, 19.668], [2.091, 5.42, 19.99], [6.245, 3.865, 19.987], [2.09, 8.533, 19.999], [6.247, 6.98, 19.988], [2.09, 11.653, 19.998], [6.246, 10.092, 19.994], [2.093, 2.31, 19.99], [6.246, 0.746, 19.993], [3.892, 3.866, 20.322], [8.047, 2.307, 20.322], [3.888, 6.981, 20.324], [8.048, 5.423, 20.318], [3.891, 10.092, 20.327], [8.045, 8.536, 20.326], [3.892, 0.745, 20.324], [8.046, 11.651, 20.329], [2.791, 3.866, 21.685], [6.944, 2.307, 21.681], [2.792, 6.981, 21.696], [6.946, 5.421, 21.679], [2.786, 10.092, 21.687], [6.944, 8.535, 21.686], [2.788, 0.745, 21.681], [6.943, 11.654, 21.687], [0.437, 6.98, 22.026], [4.588, 5.42, 22.017], [0.43, 10.088, 22.03], [4.583, 8.535, 22.029], [0.432, 0.747, 22.015], [4.589, 11.656, 22.02], [0.439, 3.865, 22.014], [4.591, 2.304, 22.018], [2.239, 5.424, 22.359], [6.394, 3.864, 22.342], [2.237, 8.536, 22.364], [6.389, 6.978, 22.346], [2.232, 11.651, 22.347], [6.39, 10.096, 22.35], [2.238, 2.307, 22.342], [6.392, 0.748, 22.351]]}}, {"contact_face": "(10-10)", "contact_strains_percent": [6.8, -0.4], "area_angstrom2": 103.6, "formula": "Al24As56B100In25Ti60", "electron_barrier_eV": 0.41, "hole_barrier_eV": 0.95, "interface_energy_J_per_m2": 2.1, "rough_electron_barriers_at_the_semiconductors_upper_and_lower_faces_from_the_field_in_its_middle_eV": [0.35, 0.47], "k_mesh": [4, 2, 1], "largest_force_eV_per_angstrom": 0.106, "relaxation_settled": true, "thickest_mixed_layer_angstrom": 0.0, "contact_atoms": 160, "contact_atoms_over_3.6_angstrom_from_the_semiconductors": 102, "structure_from_the_learned_potential": {"lattice_angstrom": [[4.156, 8.311, 0.0], [-8.311, 8.311, 0.0], [-4.262, -1.105, 39.536]], "species": ["Ti", "Ti", "Ti", "Ti", "Ti", "Ti", "Ti", "Ti", "Ti", "Ti", "B", "B", "B", "B", "B", "B", "B", "B", "B", "B", "B", "B", "B", "B", "B", "B", "B", "B", "B", "B", "Ti", "Ti", "Ti", "Ti", "Ti", "Ti", "Ti", "Ti", "Ti", "Ti", "As", "As", "As", "As", "As", "As", "As", "In", "In", "In", "In", "In", "In", "As", "As", "As", "As", "As", "As", "Al", "Al", "Al", "Al", "Al", "Al", "As", "As", "As", "As", "As", "As", "In", "In", "In", "In", "In", "In", "As", "As", "As", "As", "As", "As", "Al", "Al", "Al", "Al", "Al", "Al", "As", "As", "As", "As", "As", "As", "In", "In", "In", "In", "In", "In", "As", "As", "As", "As", "As", "As", "Al", "Al", "Al", "Al", "Al", "Al", "As", "As", "As", "As", "As", "As", "In", "In", "In", "In", "In", "In", "As", "As", "As", "As", "As", "As", "Al", "Al", "Al", "Al", "In", "Al", "Al", "As", "As", "As", "As", "As", "As", "As", "Ti", "Ti", "Ti", "Ti", "Ti", "Ti", "Ti", "Ti", "Ti", "Ti", "B", "B", "B", "B", "B", "B", "B", "B", "B", "B", "B", "B", "B", "B", "B", "B", "B", "B", "B", "B", "Ti", "Ti", "Ti", "Ti", "Ti", "Ti", "Ti", "Ti", "Ti", "Ti", "B", "B", "B", "B", "B", "B", "B", "B", "B", "B", "B", "B", "B", "B", "B", "B", "B", "B", "B", "B", "Ti", "Ti", "Ti", "Ti", "Ti", "Ti", "Ti", "Ti", "Ti", "Ti", "B", "B", "B", "B", "B", "B", "B", "B", "B", "B", "B", "B", "B", "B", "B", "B", "B", "B", "B", "B", "Ti", "Ti", "Ti", "Ti", "Ti", "Ti", "Ti", "Ti", "Ti", "Ti", "B", "B", "B", "B", "B", "B", "B", "B", "B", "B", "B", "B", "B", "B", "B", "B", "B", "B", "B", "B"], "cartesian_positions_angstrom": [[-2.215, 12.134, -15.85], [-1.383, 8.795, -15.853], [-4.286, 7.958, -15.85], [-3.481, 4.646, -15.83], [-3.036, 15.455, -15.825], [1.517, 9.636, -15.818], [-5.104, 11.306, -15.818], [2.369, 6.312, -15.815], [-0.546, 5.467, -15.81], [0.282, 2.165, -15.798], [-3.241, 10.055, -14.994], [-2.432, 6.684, -14.972], [-5.332, 5.884, -14.97], [-0.36, 10.899, -14.967], [-4.075, 13.369, -14.952], [-6.155, 9.219, -14.938], [3.397, 8.403, -14.932], [0.494, 7.545, -14.941], [-1.595, 3.416, -14.922], [1.329, 4.232, -14.908], [-1.795, 10.456, -14.136], [-4.689, 9.628, -14.123], [-0.97, 7.111, -14.119], [1.944, 7.971, -14.128], [-2.635, 13.796, -14.112], [1.09, 11.312, -14.112], [-5.52, 12.96, -14.088], [-7.603, 8.808, -14.078], [-0.135, 3.828, -14.062], [-3.886, 6.291, -14.082], [-2.812, 8.381, -13.433], [0.04, 9.239, -13.351], [-4.481, 15.05, -13.33], [-5.714, 7.502, -13.326], [-3.581, 11.667, -13.318], [-0.884, 12.569, -13.282], [-2.049, 5.095, -13.248], [-1.186, 1.774, -13.239], [0.918, 5.91, -13.234], [-6.52, 10.862, -13.209], [-1.058, 7.31, -11.987], [0.904, 11.389, -11.987], [-4.476, 9.478, -11.985], [-0.132, 3.852, -11.941], [-7.575, 8.693, -11.947], [-5.298, 12.958, -11.928], [1.911, 8.065, -11.905], [-1.838, 14.43, -10.677], [-2.154, 11.129, -10.63], [-2.213, 5.607, -10.221], [-6.244, 10.695, -10.143], [2.046, 10.089, -9.893], [2.116, 6.228, -9.843], [-3.867, 14.562, -8.718], [-0.261, 10.381, -8.701], [-4.031, 10.494, -8.676], [-4.23, 6.237, -8.627], [-0.137, 6.167, -8.577], [0.044, 2.083, -8.481], [-0.043, 12.464, -7.279], [-4.123, 8.362, -7.331], [-4.103, 12.512, -7.272], [0.066, -0.058, -7.235], [-0.008, 4.17, -7.139], [-0.084, 8.32, -7.282], [-2.073, 12.468, -5.887], [-6.177, 8.319, -5.916], [-6.19, 12.476, -5.908], [2.065, 8.304, -5.968], [-2.126, 4.148, -5.902], [-2.107, 8.309, -5.903], [-2.078, 10.389, -4.298], [-6.233, 6.233, -4.298], [-6.233, 10.389, -4.298], [2.078, 6.233, -4.298], [2.078, 10.389, -4.298], [-2.078, 6.233, -4.298], [0.0, 10.389, -2.695], [-4.156, 6.233, -2.695], [-4.156, 10.389, -2.695], [-4.156, 14.545, -2.695], [0.0, 2.078, -2.695], [0.0, 6.233, -2.695], [0.0, 12.467, -1.348], [-4.156, 8.311, -1.348], [-4.156, 12.467, -1.348], [0.0, 0.0, -1.348], [0.0, 4.156, -1.348], [0.0, 8.311, -1.348], [-2.078, 12.467, 0.0], [-6.233, 8.311, 0.0], [-6.233, 12.467, 0.0], [2.078, 8.311, 0.0], [-2.078, 4.156, 0.0], [-2.078, 8.311, 0.0], [-2.078, 10.389, 1.603], [-6.233, 6.233, 1.603], [-6.233, 10.389, 1.603], [2.078, 6.233, 1.603], [2.078, 10.389, 1.603], [-2.078, 6.233, 1.603], [0.0, 10.389, 3.206], [-4.156, 6.233, 3.206], [-4.156, 10.389, 3.206], [-4.156, 14.545, 3.206], [0.0, 2.078, 3.206], [0.0, 6.233, 3.206], [0.0, 12.467, 4.554], [-4.156, 8.311, 4.554], [-4.156, 12.467, 4.554], [0.0, 0.0, 4.554], [0.0, 4.156, 4.554], [0.0, 8.311, 4.554], [-2.07, 12.477, 5.946], [-6.205, 8.375, 5.962], [-6.238, 12.422, 5.865], [2.077, 8.341, 5.883], [-2.083, 4.191, 5.893], [-2.104, 8.193, 5.942], [1.991, 6.214, 7.382], [-2.186, 10.311, 7.43], [-2.068, 2.126, 7.47], [-6.048, 6.284, 7.528], [-6.421, 10.46, 7.601], [-1.933, 6.142, 7.654], [-4.144, 14.775, 8.863], [-0.072, 10.123, 8.957], [-4.234, 10.714, 9.101], [0.176, 5.824, 9.211], [-0.161, 2.402, 9.276], [-4.039, 5.92, 9.309], [3.8, 8.476, 10.135], [0.216, 8.024, 10.149], [-3.944, 12.872, 10.301], [-0.31, 12.056, 10.413], [-4.483, 9.437, 11.372], [-0.029, 3.935, 11.682], [-3.814, 6.519, 11.753], [2.031, 8.121, 11.902], [-2.646, 3.234, 11.985], [-5.706, 12.94, 11.996], [-2.355, 13.987, 12.006], [-1.187, 7.177, 12.011], [-7.271, 9.071, 12.046], [-1.788, 10.573, 12.046], [0.172, 9.358, 13.351], [-4.402, 15.187, 13.355], [-0.611, 12.659, 13.376], [0.958, 6.073, 13.374], [-3.593, 11.867, 13.397], [-1.044, 1.824, 13.41], [-5.602, 7.707, 13.46], [-1.881, 5.202, 13.457], [-6.469, 11.007, 13.476], [-2.798, 8.548, 13.478], [-0.026, 3.942, 14.104], [-3.77, 6.433, 14.143], [-2.921, 3.116, 14.162], [-5.453, 13.112, 14.165], [-2.521, 13.917, 14.172], [-0.894, 7.313, 14.178], [-1.702, 10.62, 14.187], [-4.611, 9.806, 14.206], [-7.497, 8.916, 14.204], [2.041, 8.111, 14.222], [-3.99, 13.526, 15.002], [-0.229, 11.009, 15.009], [0.575, 7.713, 15.013], [1.398, 4.386, 15.014], [-1.463, 3.522, 15.019], [-5.214, 6.014, 15.022], [3.502, 8.501, 15.027], [-2.336, 6.868, 15.042], [-3.162, 10.217, 15.048], [-6.05, 9.355, 15.061], [-2.111, 12.272, 15.893], [2.447, 6.458, 15.891], [1.637, 9.765, 15.896], [-7.088, 7.275, 15.903], [-1.292, 8.949, 15.905], [-0.456, 5.624, 15.902], [-3.345, 4.782, 15.906], [0.387, 2.29, 15.913], [-5.031, 11.451, 15.914], [-4.191, 8.113, 15.933], [-0.237, 11.019, 16.771], [0.58, 7.701, 16.778], [1.414, 4.383, 16.775], [-3.985, 13.521, 16.769], [-3.152, 10.202, 16.794], [-2.322, 6.864, 16.79], [-1.484, 3.535, 16.776], [3.503, 8.519, 16.784], [-6.06, 9.357, 16.801], [-5.224, 6.023, 16.78], [-1.693, 10.611, 17.641], [-0.869, 7.285, 17.644], [-0.036, 3.96, 17.638], [-5.441, 13.11, 17.632], [-4.605, 9.781, 17.649], [-3.773, 6.442, 17.646], [-2.94, 3.12, 17.636], [2.04, 8.111, 17.637], [-7.515, 8.937, 17.646], [-2.527, 13.926, 17.634], [-2.739, 8.529, 18.502], [-1.902, 5.203, 18.497], [-1.068, 1.879, 18.495], [-6.477, 11.027, 18.495], [-5.639, 7.694, 18.5], [-0.652, 12.679, 18.495], [0.173, 9.361, 18.497], [1.0, 6.041, 18.495], [-4.396, 15.178, 18.498], [-3.569, 11.858, 18.495], [-1.693, 10.607, 19.378], [-0.867, 7.284, 19.38], [-0.037, 3.96, 19.373], [-5.44, 13.105, 19.368], [-4.604, 9.777, 19.378], [-3.772, 6.443, 19.379], [-2.942, 3.122, 19.375], [2.041, 8.115, 19.374], [-7.515, 8.941, 19.377], [-2.526, 13.924, 19.371], [-3.149, 10.192, 20.24], [-2.319, 6.864, 20.244], [-1.49, 3.541, 20.24], [1.417, 4.378, 20.232], [-6.06, 9.36, 20.233], [-5.226, 6.023, 20.237], [-0.239, 11.019, 20.246], [0.587, 7.704, 20.243], [3.494, 8.53, 20.236], [-3.982, 13.512, 20.229], [-4.191, 8.109, 21.116], [-3.353, 4.784, 21.116], [1.629, 9.78, 21.114], [0.382, 2.301, 21.105], [-7.096, 7.277, 21.11], [-2.109, 12.262, 21.104], [-1.283, 8.947, 21.118], [-0.448, 5.626, 21.116], [2.46, 6.456, 21.113], [-5.025, 11.439, 21.102], [-3.148, 10.194, 21.975], [-2.317, 6.865, 21.981], [-1.49, 3.54, 21.978], [1.418, 4.376, 21.966], [-6.06, 9.362, 21.961], [-5.224, 6.017, 21.972], [-0.239, 11.02, 21.988], [0.588, 7.709, 21.981], [3.493, 8.534, 21.968], [-3.981, 13.503, 21.961], [-4.608, 9.784, 22.82], [-3.772, 6.435, 22.837], [-2.937, 3.122, 22.86], [-0.035, 3.957, 22.83], [-7.516, 8.95, 22.807], [-2.525, 13.903, 22.822], [-1.697, 10.611, 22.852], [-0.864, 7.294, 22.845], [2.043, 8.126, 22.845], [-5.437, 13.096, 22.813]]}, "structure_relaxed_in_r2scan": {"lattice_angstrom": [[4.156, 8.311, 0.0], [-8.311, 8.311, 0.0], [-4.261, -1.105, 39.524]], "species": ["Ti", "Ti", "Ti", "Ti", "Ti", "Ti", "Ti", "Ti", "Ti", "Ti", "B", "B", "B", "B", "B", "B", "B", "B", "B", "B", "B", "B", "B", "B", "B", "B", "B", "B", "B", "B", "Ti", "Ti", "Ti", "Ti", "Ti", "Ti", "Ti", "Ti", "Ti", "Ti", "As", "As", "As", "As", "As", "As", "As", "In", "In", "In", "In", "In", "In", "As", "As", "As", "As", "As", "As", "Al", "Al", "Al", "Al", "Al", "Al", "As", "As", "As", "As", "As", "As", "In", "In", "In", "In", "In", "In", "As", "As", "As", "As", "As", "As", "Al", "Al", "Al", "Al", "Al", "Al", "As", "As", "As", "As", "As", "As", "In", "In", "In", "In", "In", "In", "As", "As", "As", "As", "As", "As", "Al", "Al", "Al", "Al", "Al", "Al", "As", "As", "As", "As", "As", "As", "In", "In", "In", "In", "In", "In", "As", "As", "As", "As", "As", "As", "Al", "Al", "Al", "Al", "In", "Al", "Al", "As", "As", "As", "As", "As", "As", "As", "Ti", "Ti", "Ti", "Ti", "Ti", "Ti", "Ti", "Ti", "Ti", "Ti", "B", "B", "B", "B", "B", "B", "B", "B", "B", "B", "B", "B", "B", "B", "B", "B", "B", "B", "B", "B", "Ti", "Ti", "Ti", "Ti", "Ti", "Ti", "Ti", "Ti", "Ti", "Ti", "B", "B", "B", "B", "B", "B", "B", "B", "B", "B", "B", "B", "B", "B", "B", "B", "B", "B", "B", "B", "Ti", "Ti", "Ti", "Ti", "Ti", "Ti", "Ti", "Ti", "Ti", "Ti", "B", "B", "B", "B", "B", "B", "B", "B", "B", "B", "B", "B", "B", "B", "B", "B", "B", "B", "B", "B", "Ti", "Ti", "Ti", "Ti", "Ti", "Ti", "Ti", "Ti", "Ti", "Ti", "B", "B", "B", "B", "B", "B", "B", "B", "B", "B", "B", "B", "B", "B", "B", "B", "B", "B", "B", "B"], "cartesian_positions_angstrom": [[-2.216, 12.134, -15.849], [-1.371, 8.793, -15.858], [-4.288, 7.956, -15.847], [-3.481, 4.654, -15.828], [-3.045, 15.448, -15.826], [1.527, 9.646, -15.809], [-5.11, 11.299, -15.815], [2.357, 6.291, -15.812], [-0.551, 5.471, -15.802], [0.282, 2.16, -15.783], [-3.24, 10.039, -14.987], [-2.432, 6.697, -14.97], [-5.336, 5.896, -14.965], [-0.36, 10.89, -14.975], [-4.075, 13.374, -14.959], [-6.152, 9.211, -14.925], [3.402, 8.398, -14.925], [0.489, 7.544, -14.94], [-1.6, 3.422, -14.919], [1.326, 4.224, -14.906], [-1.797, 10.45, -14.126], [-4.686, 9.628, -14.118], [-0.974, 7.113, -14.122], [1.946, 7.965, -14.105], [-2.635, 13.798, -14.106], [1.084, 11.306, -14.119], [-5.519, 12.951, -14.098], [-7.604, 8.81, -14.072], [-0.14, 3.828, -14.061], [-3.887, 6.303, -14.099], [-2.816, 8.376, -13.412], [0.031, 9.243, -13.358], [-4.468, 15.028, -13.334], [-5.704, 7.48, -13.303], [-3.593, 11.685, -13.328], [-0.875, 12.556, -13.311], [-2.071, 5.109, -13.232], [-1.196, 1.794, -13.217], [0.907, 5.893, -13.232], [-6.513, 10.86, -13.156], [-1.076, 7.29, -11.999], [0.867, 11.38, -12.008], [-4.475, 9.496, -11.992], [-0.122, 3.853, -11.936], [-7.597, 8.686, -11.948], [-5.281, 12.983, -11.937], [1.892, 8.063, -11.905], [-1.837, 14.379, -10.707], [-2.177, 11.158, -10.59], [-2.197, 5.54, -10.182], [-6.277, 10.734, -10.162], [2.123, 10.144, -9.933], [2.082, 6.203, -9.865], [-3.891, 14.562, -8.718], [-0.208, 10.37, -8.706], [-4.067, 10.475, -8.664], [-4.23, 6.227, -8.62], [-0.138, 6.183, -8.533], [0.064, 2.088, -8.425], [-0.032, 12.453, -7.291], [-4.127, 8.348, -7.333], [-4.11, 12.507, -7.282], [0.061, -0.068, -7.228], [-0.003, 4.174, -7.123], [-0.063, 8.336, -7.271], [-2.072, 12.468, -5.886], [-6.177, 8.314, -5.902], [-6.183, 12.478, -5.891], [2.069, 8.302, -5.944], [-2.126, 4.149, -5.886], [-2.102, 8.313, -5.897], [-2.078, 10.389, -4.298], [-6.233, 6.233, -4.298], [-6.233, 10.389, -4.298], [2.078, 6.233, -4.298], [2.078, 10.389, -4.298], [-2.078, 6.233, -4.298], [0.0, 10.389, -2.695], [-4.156, 6.233, -2.695], [-4.156, 10.389, -2.695], [-4.156, 14.545, -2.695], [0.0, 2.078, -2.695], [0.0, 6.233, -2.695], [0.0, 12.467, -1.348], [-4.156, 8.311, -1.348], [-4.156, 12.467, -1.348], [0.0, 0.0, -1.348], [0.0, 4.156, -1.348], [0.0, 8.311, -1.348], [-2.078, 12.467, 0.0], [-6.233, 8.311, 0.0], [-6.233, 12.467, 0.0], [2.078, 8.311, 0.0], [-2.078, 4.156, 0.0], [-2.078, 8.311, 0.0], [-2.078, 10.389, 1.603], [-6.233, 6.233, 1.603], [-6.233, 10.389, 1.603], [2.078, 6.233, 1.603], [2.078, 10.389, 1.603], [-2.078, 6.233, 1.603], [0.0, 10.389, 3.206], [-4.156, 6.233, 3.206], [-4.156, 10.389, 3.206], [-4.156, 14.545, 3.206], [0.0, 2.078, 3.206], [0.0, 6.233, 3.206], [0.0, 12.467, 4.554], [-4.156, 8.311, 4.554], [-4.156, 12.467, 4.554], [0.0, 0.0, 4.554], [0.0, 4.156, 4.554], [0.0, 8.311, 4.554], [-2.074, 12.487, 5.932], [-6.215, 8.381, 5.95], [-6.234, 12.434, 5.86], [2.079, 8.36, 5.888], [-2.085, 4.2, 5.884], [-2.098, 8.21, 5.921], [2.034, 6.225, 7.389], [-2.185, 10.323, 7.439], [-2.127, 2.15, 7.49], [-6.045, 6.29, 7.532], [-6.417, 10.472, 7.609], [-1.937, 6.165, 7.645], [-4.118, 14.759, 8.895], [-0.113, 10.185, 9.01], [-4.24, 10.697, 9.116], [0.182, 5.852, 9.172], [-0.181, 2.417, 9.262], [-4.027, 5.976, 9.277], [3.778, 8.481, 10.143], [0.217, 8.049, 10.156], [-3.927, 12.822, 10.335], [-0.298, 12.166, 10.484], [-4.481, 9.438, 11.412], [-0.038, 3.896, 11.684], [-3.798, 6.506, 11.761], [2.026, 8.101, 11.899], [-2.61, 3.189, 11.983], [-5.714, 12.924, 11.993], [-2.355, 13.989, 11.999], [-1.191, 7.169, 12.01], [-7.275, 9.028, 12.049], [-1.79, 10.56, 12.049], [0.166, 9.33, 13.344], [-4.394, 15.196, 13.358], [-0.6, 12.661, 13.327], [0.961, 6.071, 13.365], [-3.582, 11.854, 13.368], [-1.039, 1.792, 13.415], [-5.609, 7.71, 13.462], [-1.886, 5.202, 13.436], [-6.476, 10.977, 13.462], [-2.777, 8.541, 13.491], [-0.024, 3.935, 14.108], [-3.768, 6.446, 14.135], [-2.914, 3.112, 14.15], [-5.454, 13.107, 14.16], [-2.517, 13.925, 14.167], [-0.893, 7.302, 14.184], [-1.704, 10.608, 14.178], [-4.616, 9.8, 14.195], [-7.496, 8.909, 14.214], [2.04, 8.101, 14.234], [-3.985, 13.525, 14.993], [-0.228, 11.003, 14.995], [0.576, 7.706, 15.019], [1.406, 4.386, 15.008], [-1.465, 3.512, 15.011], [-5.213, 6.019, 15.016], [3.504, 8.486, 15.035], [-2.334, 6.869, 15.042], [-3.16, 10.211, 15.04], [-6.048, 9.344, 15.062], [-2.106, 12.267, 15.876], [2.449, 6.453, 15.897], [1.632, 9.755, 15.898], [-7.096, 7.269, 15.915], [-1.279, 8.951, 15.912], [-0.453, 5.628, 15.9], [-3.351, 4.769, 15.894], [0.39, 2.271, 15.911], [-5.024, 11.453, 15.908], [-4.189, 8.11, 15.939], [-0.235, 11.02, 16.758], [0.581, 7.691, 16.779], [1.415, 4.376, 16.765], [-3.981, 13.513, 16.758], [-3.15, 10.202, 16.785], [-2.319, 6.859, 16.784], [-1.482, 3.531, 16.765], [3.501, 8.516, 16.786], [-6.059, 9.356, 16.797], [-5.221, 6.022, 16.77], [-1.69, 10.61, 17.635], [-0.865, 7.278, 17.646], [-0.034, 3.954, 17.63], [-5.439, 13.104, 17.626], [-4.601, 9.778, 17.646], [-3.772, 6.442, 17.642], [-2.938, 3.116, 17.629], [2.04, 8.106, 17.639], [-7.514, 8.935, 17.647], [-2.524, 13.923, 17.628], [-2.733, 8.532, 18.501], [-1.902, 5.198, 18.495], [-1.071, 1.872, 18.496], [-6.476, 11.022, 18.496], [-5.638, 7.691, 18.498], [-0.651, 12.68, 18.489], [0.172, 9.357, 18.494], [1.0, 6.034, 18.496], [-4.396, 15.171, 18.491], [-3.565, 11.855, 18.491], [-1.69, 10.609, 19.372], [-0.864, 7.281, 19.38], [-0.036, 3.956, 19.367], [-5.437, 13.101, 19.362], [-4.6, 9.777, 19.374], [-3.77, 6.442, 19.375], [-2.943, 3.121, 19.37], [2.04, 8.11, 19.372], [-7.516, 8.94, 19.374], [-2.524, 13.923, 19.364], [-3.143, 10.192, 20.234], [-2.317, 6.862, 20.24], [-1.491, 3.536, 20.234], [1.418, 4.374, 20.224], [-6.057, 9.357, 20.226], [-5.224, 6.024, 20.23], [-0.238, 11.018, 20.241], [0.59, 7.7, 20.241], [3.494, 8.526, 20.231], [-3.981, 13.511, 20.222], [-4.186, 8.108, 21.108], [-3.352, 4.784, 21.114], [1.628, 9.775, 21.116], [0.381, 2.295, 21.102], [-7.095, 7.277, 21.1], [-2.108, 12.265, 21.109], [-1.28, 8.944, 21.119], [-0.449, 5.619, 21.112], [2.456, 6.448, 21.106], [-5.021, 11.437, 21.099], [-3.144, 10.196, 21.969], [-2.316, 6.866, 21.979], [-1.492, 3.536, 21.972], [1.418, 4.37, 21.955], [-6.058, 9.362, 21.953], [-5.222, 6.025, 21.961], [-0.239, 11.021, 21.985], [0.591, 7.699, 21.978], [3.494, 8.526, 21.964], [-3.981, 13.509, 21.952], [-4.604, 9.779, 22.811], [-3.769, 6.44, 22.834], [-2.94, 3.12, 22.856], [-0.036, 3.954, 22.82], [-7.515, 8.944, 22.806], [-2.522, 13.915, 22.814], [-1.694, 10.61, 22.851], [-0.864, 7.288, 22.846], [2.042, 8.118, 22.846], [-5.438, 13.098, 22.81]]}}], "notes_on_the_results": {"notes": ["in cells 1, 2 and 3 the two interfaces together are rich in the semiconductor's anions, as the search could choose among a face's endings and add atoms; a real contact with fewer to draw on could have another barrier", "the search could add or remove atoms at the chemical potentials given, as if from a reservoir, and the interface energy includes what that gained; had the two crystals been their only source, with pure elements left over or the alloy's proportions shifted, the same cells would give 3.46 J/m², or less if those elements reacted in turn", "along (001) this ordered alloy is a stack of pure planes, and the search tried only three of each face's four endings, so which parent compound's layer meets the contact, and a surplus of up to a plane, may come from that limit or from only a slight preference"]}, "run_times": ["structure search with the learned potential PET-MAD, 7 runs (137 to 275 atoms): 519 to 1,247 s each on 16 vCPUs (AMD EPYC).", "r²SCAN relaxation in our DFT code (232 atoms): 651 s on 16 vCPUs (AMD EPYC).", "r²SCAN single point in our DFT code (232 atoms): 667 s on 60 vCPUs (Intel Xeon).", "r²SCAN relaxation in our DFT code, 2 runs (265 to 273 atoms): 213 to 254 s each on 60 vCPUs (AMD EPYC, Intel Xeon).", "r²SCAN single point in our DFT code, 2 runs (265 to 273 atoms): 421 to 432 s each on 60 vCPUs (Intel Xeon)."]}